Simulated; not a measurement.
{"series": "CH2C(O)CHC(C)O* + O* → CHC(O)CHC(C)O* + OH*, on the clean faces of conductors", "what_changes": "the face", "about": "These values are gathered from the members' own records, and the series may have further members that aren't given here. A pair of members is compared in the methods that have both. The methods disagree on it if two put it in opposite orders, each by more than any stated margin, and it's otherwise too close to tell if one is within that margin. Signs are counted likewise. A percentage is null where the mean size is within the margin. Agreement between methods doesn't show that they're right.", "quantities": [{"quantity": "the reaction's energy, in eV", "methods_and_checks": ["Plane-wave PAW DFT. rev-vdW-DF2 made the structures and vibrations, from starts that learned potentials proposed, and r²SCAN+rVV10, optB88-vdW and RPBE are single points on those structures. optB88-vdW is close kin to rev-vdW-DF2, so their agreement shows little, and RPBE has no dispersion, so it binds large fragments too weakly. A star marks what is adsorbed. Each fragment is alone in its cell on a clean face, where a film that grows is crowded and rough. Energies are electronic, with no zero-point energy unless they say so. Against 9 binding energies of H, O and small molecules on Ru, Rh and Ir, derived from measurements, the mean absolute error was 0.33 eV (29% of the mean size) in rev-vdW-DF2, 0.49 (43%) in r²SCAN+rVV10, 0.33 (29%) in optB88-vdW and 0.29 (25%) in RPBE. In rev-vdW-DF2, all of them were too strong. RPBE's error is mostly that of NH₃ and two alkanes, which it binds too weakly or not at all. In rev-vdW-DF2, 7 differences between them of over 0.2 eV (0.61 on average) were 25% off, and 100% had the right sign. So rev-vdW-DF2 missed our pass mark (0.2 eV and 25%, with differences under 50% off and 85% right in sign). Trends between faces are barely tested. No measured case had a halogen, a precursor or a large ligand, or was on Mo or a compound."], "members": [{"member": "Mo(111)", "rev-vdW-DF2": 0.74, "r²SCAN+rVV10": 0.73, "optB88-vdW": 0.72, "RPBE": 0.56}, {"member": "Rh(211)", "rev-vdW-DF2": 0.06, "r²SCAN+rVV10": -0.04, "optB88-vdW": 0.16, "RPBE": 0.25}], "agreement": {"margin": 0.05, "all methods but RPBE": {"on_each_member's_sign": {"agree": 1, "disagree": 0, "too_close_to_tell": 1}, "on_each_pair's_order": {"agree": 1, "disagree": 0}}, "all methods": {"on_each_member's_sign": {"agree": 1, "disagree": 0, "too_close_to_tell": 1}, "on_each_pair's_order": {"agree": 1, "disagree": 0}}, "r²SCAN+rVV10 against rev-vdW-DF2": {"on_each_member's_sign": {"agree": 1, "disagree": 0, "too_close_to_tell": 1}, "on_each_pair's_order": {"agree": 1, "disagree": 0}, "mean_difference": -0.055, "mean_absolute_difference_as_percent_of_the_mean_size": 13.8, "mean_absolute_difference_in_changes_between_members_as_percent_of_their_mean_size": 13.2}, "optB88-vdW against rev-vdW-DF2": {"on_each_member's_sign": {"agree": 2, "disagree": 0}, "on_each_pair's_order": {"agree": 1, "disagree": 0}, "mean_difference": 0.04, "mean_absolute_difference_as_percent_of_the_mean_size": 15.0, "mean_absolute_difference_in_changes_between_members_as_percent_of_their_mean_size": 17.6}, "RPBE against rev-vdW-DF2": {"on_each_member's_sign": {"agree": 2, "disagree": 0}, "on_each_pair's_order": {"agree": 1, "disagree": 0}, "mean_difference": 0.005, "mean_absolute_difference_as_percent_of_the_mean_size": 46.2, "mean_absolute_difference_in_changes_between_members_as_percent_of_their_mean_size": 54.4}}}, {"quantity": "the barrier, as the rise from the reactants to the highest of them, the top and the products, in eV", "methods_and_checks": ["Plane-wave PAW DFT. rev-vdW-DF2 made the structures and vibrations, from starts that learned potentials proposed, and r²SCAN+rVV10, optB88-vdW and RPBE are single points on those structures. optB88-vdW is close kin to rev-vdW-DF2, so their agreement shows little, and RPBE has no dispersion, so it binds large fragments too weakly. A star marks what is adsorbed. Each fragment is alone in its cell on a clean face, where a film that grows is crowded and rough. Energies are electronic, with no zero-point energy unless they say so. Against 15 barriers of small molecules on Ru, Rh, Ir and NiAl, derived from measurements (three are those of functionals that match molecular beams, one of them RPBE), the mean absolute error was 0.41 eV (46% of the mean size) in rev-vdW-DF2, 0.50 (55%) in r²SCAN+rVV10, 0.35 (39%) in optB88-vdW and 0.16 (18%) in RPBE. On average rev-vdW-DF2 put the 7 from the gas 0.56 eV (77%) too low, the 5 splittings on the surface 0.29 eV (31%) too low and the 3 recombinations 0.28 eV (22%) too high. In rev-vdW-DF2, 29 differences between them of over 0.2 eV (0.87 on average) were 58% off, and 86% had the right sign. So rev-vdW-DF2 missed our pass mark (0.2 eV and 25%, with differences under 50% off and 85% right in sign). RPBE met it. Trends between faces are barely tested. No measured case had a halogen, a precursor or a large ligand, or was on Mo or a silicide."], "members": [{"member": "Mo(111)", "rev-vdW-DF2": 1.44, "r²SCAN+rVV10": 1.45, "optB88-vdW": 1.47, "RPBE": 1.46}, {"member": "Rh(211)", "rev-vdW-DF2": 1.75, "r²SCAN+rVV10": 1.77, "optB88-vdW": 1.83, "RPBE": 2.0}], "agreement": {"margin": 0.05, "all methods but RPBE": {"on_each_member's_sign": {"agree": 2, "disagree": 0}, "on_each_pair's_order": {"agree": 1, "disagree": 0}}, "all methods": {"on_each_member's_sign": {"agree": 2, "disagree": 0}, "on_each_pair's_order": {"agree": 1, "disagree": 0}}, "r²SCAN+rVV10 against rev-vdW-DF2": {"on_each_member's_sign": {"agree": 2, "disagree": 0}, "on_each_pair's_order": {"agree": 1, "disagree": 0}, "mean_difference": 0.015, "mean_absolute_difference_as_percent_of_the_mean_size": 0.9, "mean_absolute_difference_in_changes_between_members_as_percent_of_their_mean_size": 3.2}, "optB88-vdW against rev-vdW-DF2": {"on_each_member's_sign": {"agree": 2, "disagree": 0}, "on_each_pair's_order": {"agree": 1, "disagree": 0}, "mean_difference": 0.055, "mean_absolute_difference_as_percent_of_the_mean_size": 3.4, "mean_absolute_difference_in_changes_between_members_as_percent_of_their_mean_size": 16.1}, "RPBE against rev-vdW-DF2": {"on_each_member's_sign": {"agree": 2, "disagree": 0}, "on_each_pair's_order": {"agree": 1, "disagree": 0}, "mean_difference": 0.135, "mean_absolute_difference_as_percent_of_the_mean_size": 8.5, "mean_absolute_difference_in_changes_between_members_as_percent_of_their_mean_size": 74.2}}}]}